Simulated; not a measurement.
{"formula": "LaTiNbIr2", "space_group": "I-4m2", "property": "surface energy and work function", "of": {"face": "(1 0 1)", "terminations": ["half a plane of La, with Ti at 1.02 Å beneath it as cut", "half a plane of La, with Nb at 1.02 Å beneath it as cut"]}, "method": {"name": "r²SCAN on a slab", "program": "dft", "known_error": "In our r²SCAN tests, work functions were 0.2 eV too low on average and up to 0.7 (37 faces of 16 crystals), and five elements' mean surface energies within 21% of measurement; compounds' are untested."}, "notes": ["The surface stress is rough: in our test on one face of a metal, it went from 0.8 to 1.9 N/m with the mesh and the thickness.", "The cut leaves half of one plane on each side, and a face that ends in a whole plane can have very different values.", "The cut breaks 15.8 La–Ir (3.39 Å), 7.9 La–Nb (3.45 Å), 7.9 La–Ti (3.45 Å), 7.9 Ti–Nb (3.12 Å), 3.9 Nb–Ir (2.57 Å) and 3.9 Ti–Ir (2.57 Å) bonds per nm², for the two new faces together.", "The slab's two sides differ, so its energy and stress are their means, and any pair of numbers is in the order of the terminations.", "The slab is bare and stoichiometric. A learned potential (PET-OMat) chose its cut and starting positions, from which r²SCAN relaxed it, with its middle held. A reconstruction may have been missed, and no other thickness was tried.", "The values leave out spin–orbit coupling."], "values": {"mean_surface_energy_J_per_m2": 1.91, "work_function_eV": [2.88, 3.02], "mean_tensile_surface_stress_averaged_over_directions_N_per_m": 2.3, "outer_atoms_move_out_from_slab_middle_A": [{"La": -0.34}, {"La": -0.3}]}, "structure": {"cell": {"a": 4.409, "c": 10.61}, "sites": [["La", "2a", 0, 0, 0], ["Ti", "2c", 0, 0.5, 0.25], ["Nb", "2d", 0, 0.5, 0.75], ["Ir", "4e", 0, 0, 0.3742]], "relaxed_in": "r²SCAN", "starting_structure": "a calculated one from the Alexandria database", "slab": {"atoms": 40, "thickness_A": 16.3, "surface_cell": {"a": 4.41, "b": 11.49, "gamma": 90.0}}}, "ground_state": {"method": "r²SCAN", "program": "dft", "energy_above_hull_meV_per_atom": 0, "magnetic_order": "none"}, "notes_on_the_results": {"notes": ["Another cut of this face gives 1.91 J/m², as the mean of its two sides."]}, "run_times": {"this_property": ["The learned potential PET-OMat, first guess at the structure, which DFT may not use (5 atoms): 9 s on 4 vCPUs (AMD EPYC).", "The learned potential PET-OMat, screening and relaxations of candidate slabs, 3 runs (at most 112 atoms): from 34 s (1 face) to 3.1 min (13 faces) on 16 vCPUs (AMD EPYC), summing to 4.2 min.", "r²SCAN relaxation in a fixed cell, 5 runs (cell with vacuum): from 24 s (15 atoms, 81 k-points, 5 steps) to 2.9 min (40 atoms, 36 k-points, 6 steps) on 16 vCPUs (AMD EPYC), summing to 6.8 min.", "r²SCAN single point, 7 runs: from 31 s (10 atoms, 1,040 k-points) to 2.5 min (40 atoms, 65 k-points, cell with vacuum) on 16 vCPUs, summing to 8.6 min.", "r²SCAN single point, 3 runs (5 atoms): from 34 s (13×13×13 k-mesh) to 2.3 min (2,184 k-points) on 4 vCPUs (AMD EPYC), summing to 4.5 min.", "Together these used 5.6 vCPU-hours.", "These runs were for 5 cuts of its faces together."]}}